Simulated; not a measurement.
{"formula": "AuPb2", "space_group": "I4/mcm", "property": "Mössbauer parameters", "of": {"nucleus": "197Au"}, "method": {"name": "r²SCAN", "program": "dft", "known_error": "Those of linear gold(I) were 11 to 38% too small, and those of square-planar gold(III) up to 1.9 mm/s off, most of all where the measured one is near zero."}, "notes": ["Spin–orbit coupling is left out, which can move the gradients at and beside Au and Pb. In our tests it moved some heavy elements' by next to nothing, and Bi's in Bi₂Se₃ by over half."], "caution": "The crystal's structure or ground state is in some doubt; see the notes after the results.", "structure": {"cell": {"a": 7.403, "c": 5.742}, "sites": [["Au", "4a", 0, 0, 0.25], ["Pb", "8h", 0.1602, 0.6602, 0]], "relaxed_in": "r²SCAN", "starting_structure": "a measured one from the Crystallography Open Database"}, "values": {"sites": {"Au": {"isomer_shift_mm_per_s": null, "quadrupole_splitting_mm_per_s": -1.62, "Vzz_1e21_V_per_m2": -15.3, "asymmetry": 0, "Vzz_axis": "along c (towards a neighbouring Au)"}}}, "ground_state": {"method": "r²SCAN", "program": "dft", "energy_above_hull_meV_per_atom": 0, "magnetic_order": "none"}, "notes_on_the_results": {"notes": ["The parameters are for atoms at rest. Velocities are for the γ ray of 77.3 keV. The splitting has the sign of eQVzz, for the ground level's tabulated quadrupole moment Q of +547 mb (Stone, IAEA, INDC(NDS)-0833, 2021).", "At Au the isomer shift comes out as +2.44 mm/s.", "By Löwdin's projections in the DFT code, Au's d orbitals hold 9.69 electrons, and dxy + dx²−y² − (dxz + dyz)/2 − dz² is 0.00, with z along the axis of Vzz. These counts move charge from anions to cations, so they compare only between sites with like neighbours, and to about 0.03 electron. A positive imbalance makes Vzz more positive, but uneven p orbitals, which aren't counted, often outweigh it.", "The isomer shift is against a source in Pt, from the density at the nucleus by a straight line that is fitted to the measured shifts of 12 sites. It misses those by nearly a fifth of their range, so the shift isn't given as a value.", "The remaining notes are on the crystal's structure and ground state.", "Learned potentials relaxed some other structures of this formula and put them higher, and DFT didn't calculate them, so one may still be lower."]}, "run_times": {"this_property": ["r²SCAN single point with electric field gradients (6 atoms, 14×14×14 k-mesh): 48 s on 4 vCPUs (Intel Xeon).", "r²SCAN single point with electric field gradients on a coarser k-mesh as a check (6 atoms, 11×11×11 k-mesh): 8 s on 4 vCPUs (AMD EPYC).", "r²SCAN single point (6 atoms, 9×9×9 k-mesh): 17 s on 4 vCPUs (AMD EPYC).", "Together these used 4.9 vCPU-minutes."]}}